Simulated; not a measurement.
{"formula": "MnCmO4", "space_group": "I4_1/amd", "property": "refractive index and optical absorption", "method": {"name": "r²SCAN+U by independent particles, moved to HSE06's gap, without excitons, local fields, phonons or spin–orbit coupling", "program": "dft", "known_error": "We have no test on magnets, and in our tests on 54 other crystals with direct gaps over 1.2 eV, it missed the refractive index measured below the gap by 3% on average."}, "notes": ["In a magnet one shift for all transitions is crude, and those within an ion's own shell, which colour many such crystals, are missing. If p, d or f levels of Cm form a band edge, spin–orbit coupling mixes them, which can brighten a weak or forbidden transition, though not one that parity forbids. r²SCAN+U misplaces the f levels of Cm, so the transitions from or to them are unreliable.", "The onsets share the error of HSE06's gap. We have no test on such magnets, and in our tests on four magnetic dioxides of actinides HSE06 missed the measured gap by 0.3 eV on average.", "Coordinates of k are in the reciprocal axes of the conventional cell.", "The remaining notes are on the crystal's structure and ground state.", "Nearly all the compounds of Cm from which the hull is built are copies of like elements' compounds, so a missing competing phase is likelier than usual.", "In our tests on oxides, the gap in r²SCAN with a U missed measured ones by 0.5 eV on average, and was about as often too wide as too narrow.", "With spin–orbit coupling a gap in r²SCAN+U is usually too narrow, so it needn't be nearer the real one than the gap without.", "r²SCAN+U can choose the wrong magnetic order, or give one to a crystal that really has none."], "caution": "Some of these results are doubtful; see the notes after them.", "values": {"refractive_index_at_long_wavelengths": 2.25, "electronic_permittivity": 5.05, "refractive_index_at_589_nm": 2.38, "refractive_index_at_589_nm_by_polarisation": {"across c": 2.33, "along c": 2.48}, "birefringence_at_long_wavelengths": 0.135, "birefringence_at_589_nm": 0.148, "abbe_number": 9.9, "onset_of_direct_absorption_at_1_per_μm_eV": 3.02, "onset_above_band_gap_eV": 0.05, "onset_of_direct_absorption_at_10_per_μm_eV": 3.08, "direct_absorption_at_589_nm_per_μm": 0, "efficiency_of_an_ideal_solar_cell_0.5_μm_thick_by_direct_absorption_percent": 4.2}, "structure": {"origin_choice": 2, "cell": {"a": 7.248, "c": 6.351}, "sites": [["Mn", "4a", 0, 0.75, 0.125], ["Cm", "4b", 0, 0.25, 0.375], ["O", "16h", 0, 0.0705, 0.7041]], "relaxed_in": "r²SCAN+U (U = 1.7 eV on Mn)", "starting_structure": "a guess, made by putting other elements into another crystal's structure, with its cell estimated from like compounds, by learned potentials and a fit to DFT's volumes"}, "ground_state": {"method": "r²SCAN+U", "program": "dft", "energy_above_hull_meV_per_atom": 83, "magnetic_order": "antiferromagnetic"}, "notes_on_the_results": {"notes": ["Every transition is moved up by 1.45 eV, which makes the least direct gap 3.02 eV, as in HSE06. The band gap in HSE06 is 2.97 eV, and without phonons nothing is absorbed between the two.", "The transition across r²SCAN+U's least direct gap, at a point near k = (0, 0, 0.5), is weak: its Kane energy 2|p|²/m is 0.18 eV, as a mean over polarisations (0.00 across c and 0.53 along c). No transition at that point up to 3.0 eV higher has a mean Kane energy of 1 eV. But absorption is strong just above that gap, so the transition across the least direct gap doesn't describe the edge.", "The polarisations' onsets lie close together: their spread, from where one reaches 1 per μm to where all do, is 0.04 eV.", "Up to 10 eV, the mean ε₂, smoothed by 0.1 eV, has 6 peaks, of which the lowest in energy and the most prominent are 1.8 at 3.2 eV, 5.4 at 3.7 eV, 5.4 at 6.9 eV and 5.5 at 8.3 eV.", "Sunlight (AM1.5G) offers 2.0 mA/cm² above the band gap of 2.97 eV, of which a film 500 nm thick on a mirror, with no reflection at its front, absorbs 1.7 by direct transitions. With only the radiative loss of a perfect absorber with that gap, a film's efficiency would be 4.2%.", "Spin–orbit coupling, which is left out, narrows the band gap by an estimated 0.36 eV, and may move the onsets by as much. The Abbe number would be lower, with the edge so near to blue light. A solar cell's efficiency could be far from this one."]}, "run_times": {"this_property": ["HSE06 single point with band energies (12 atoms, 45 k-points, bands at 7 k-points, spin-polarised): 5.3 min on 16 vCPUs (Intel Xeon).", "r²SCAN+U single point with independent-particle optics, 2 runs (12 atoms, 6×6×6 k-mesh, spin-polarised): 74 s (1 k-point for the optics, 52 empty bands) and 17 min (71 empty bands, k·p interpolation between the k-points) on 4 vCPUs (Intel Xeon).", "Together these used 2.6 vCPU-hours."]}}